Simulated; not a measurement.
{"material": "amorphous SiO₂/largely crystalline HfO₂ with an oxide layer of 50% Ge and 50% Zr", "family": "dipole layers between amorphous silica and largely crystalline hafnia", "design": {"dopant": "Ge", "codopant": "Zr", "share": 50}, "added_cations_1e14_per_cm2": {"Ge": 3.63, "Zr": 3.63}, "method": "Learned potentials made this structure. NEP89 quenched the two films, and PET-MAD relaxed them, and then, with every mass set to 25 u, melted the middle of the stack at 5000 K, held it at 3200 K for 4.5 ps, cooled it to 1400 K in 9 ps and then to 100 K, and relaxed it. r²SCAN at 500 eV (PAW, Γ point, dipole correction) then relaxed it for up to 12 steps, towards 0.12 eV/Å. Atoms tagged 0 stayed where the potentials put them, and those tagged 2 moved as one body. The undoped stacks' and crystalline oxides' values were calculated beforehand in the DFT code, with the same PAW files. A threshold shift is the vacuum step of a blank, which is the same stack with a layer of HfO₂, less this stack's.", "check_against_measurements": "This method missed its check: for six elements, differences between mean shifts were 0.32 V off, where 0.25 was allowed and predicting no change gives 0.44. That supports a large change's direction, and not its size. The other quantities are unchecked. No measured shift was compared for Ge. No measured shift was compared for Zr.", "limits": "There is no silicon channel, gate metal or fixed charge, and the layer was put at the interface by hand. The potentials have no explicit long-range electrostatics. PET-MAD's energies favour large dipoles more than r²SCAN's do, so it probably exaggerates differences between layers. The slab's free faces can set its gap. The melt's height is fixed by an assumed volume for each oxide, which the added thickness mostly repeats.", "note": "This is one small glass. Its step scatters from glass to glass by 0.6 to 1.2 V, depending on the layer, so only the mean of many is a prediction. A state's shares are as the DFT code divides it among the atoms, and another division would give other shares.", "zero_of_the_shifts": "The blank only adds HfO₂ to HfO₂, which should shift nothing, yet its vacuum step lies 0.26 ± 0.05 V from that of the stack with no layer, for an unknown cause. So the zero of these shifts is unsure by about that much, and those from the blank were mostly more negative than the measured ones. This layer's mean shift is negative from the blank and positive from the stack with no layer, so the calculation doesn't show which way it moves a threshold.", "threshold_shift_of_all_cells_V": {"mean": -0.046, "standard_error": 0.062, "cells": 127, "mean_from_the_stack_with_no_layer": 0.218}, "r2SCAN": {"vacuum_step_hafnia_less_silica_eV": -1.538, "slab_gap_eV": 3.777, "highest_filled_state_shares": {"O": 0.95, "Si": 0.0, "Hf": 0.05, "Ge": 0.0, "Zr": 0.0}, "lowest_empty_state_shares": {"O": 0.4, "Si": 0.0, "Hf": 0.57, "Ge": 0.01, "Zr": 0.02}, "threshold_shift_V": -0.32, "largest_force_left_eV_per_angstrom": 0.072, "dopants": {"Ge": {"effective_coordination_number": 3.96, "oxygen_bond_angstrom": 1.758, "share_of_its_oxygens_on_Si": 0.31, "share_of_its_oxygens_on_Hf": 0.56}, "Zr": {"effective_coordination_number": 5.24, "oxygen_bond_angstrom": 2.074, "share_of_its_oxygens_on_Si": 0.19, "share_of_its_oxygens_on_Hf": 0.62}}, "Si_O_Si_bridges": 44, "oxygens_on_one_Si": 8, "O_O_bonds": 0}, "structure_from_the_learned_potentials": {"cell_angstrom": [10.5, 10.5, 29.0], "elements": "O O Si O Si O O O O O Si Si O O O O O O O Si O O Si O O O O O Si O O O O Si O Si O Si O O Si O O O Si O O O Si O Si Si Si Si Si O O O O O O O O O Si Si Si Si O Si O Si Hf O O O Hf Hf O O O O O O Hf Hf O O O O O O O O O O O O O O O Hf Hf O O Hf Hf O O Hf Hf O O O Hf O O Hf Hf Hf O Hf O O O O O Hf O O Hf Hf O Hf O O O O Hf Hf O O Hf Hf Ge O Zr O O O O O O O O O Ge O Zr O Zr Ge O O Zr O Ge O", "tags": "000100110111100000111011001101010000010101100100101111111100111110000000112212212121222121111221222222112111122221221122112121122211211112121112111111111111111111111111", "positions_angstrom": [[3.497, 2.172, 6.173], [4.709, 10.22, 8.5], [0.591, 2.062, 8.535], [7.386, 2.52, 9.224], [2.102, 1.363, 6.183], [1.678, 7.81, 5.075], [0.881, 2.216, 10.153], [1.844, 4.567, 14.883], [9.574, 1.588, 8.191], [8.779, 0.49, 10.354], [6.956, 4.008, 9.647], [9.445, 5.217, 11.324], [5.692, 3.974, 10.644], [1.025, 2.388, 5.518], [9.637, 4.157, 6.266], [4.038, 8.484, 5.727], [7.383, 0.137, 8.142], [5.687, 0.768, 6.333], [4.27, 8.604, 10.801], [4.248, 4.581, 11.043], [10.258, 6.03, 10.17], [10.448, 8.305, 8.808], [4.53, 1.019, 9.424], [8.211, 4.535, 10.527], [1.365, 6.654, 7.456], [8.922, 6.267, 7.887], [8.148, 7.552, 10.159], [2.252, 7.683, 9.724], [2.509, 8.99, 5.833], [9.199, 8.951, 12.048], [2.26, 10.498, 5.308], [2.999, 1.032, 9.839], [4.19, 7.248, 8.104], [8.236, 1.189, 9.01], [9.948, 6.637, 5.54], [6.011, 10.142, 7.474], [7.526, 5.428, 5.846], [3.842, 7.432, 9.727], [5.747, 3.474, 6.248], [2.17, 9.415, 12.456], [4.978, 2.168, 6.788], [8.859, 6.346, 12.391], [10.315, 4.325, 12.342], [4.911, 2.234, 8.431], [9.001, 5.64, 6.395], [4.124, 7.754, 13.339], [5.216, 6.1, 6.208], [1.629, 1.094, 7.732], [2.423, 2.283, 10.69], [0.963, 3.523, 7.895], [3.731, 8.959, 12.319], [9.427, 7.072, 9.209], [7.026, 1.22, 13.861], [4.635, 1.234, 12.278], [8.19, 7.72, 11.816], [4.236, 6.066, 10.449], [4.575, 10.235, 12.844], [3.037, 3.738, 10.342], [6.573, 4.87, 8.301], [2.074, 9.091, 7.386], [7.664, 0.446, 12.616], [5.358, 1.155, 10.81], [10.417, 0.665, 12.48], [5.605, 1.977, 13.375], [9.046, 0.052, 11.876], [6.244, 4.941, 6.694], [4.938, 7.596, 6.736], [1.471, 7.997, 8.381], [6.199, 8.6, 7.008], [1.042, 6.544, 5.857], [1.518, 5.007, 5.573], [0.704, 3.779, 6.293], [9.657, 8.173, 19.933], [9.045, 4.442, 17.637], [6.307, 6.493, 22.11], [9.807, 3.97, 21.92], [6.407, 5.931, 19.651], [8.057, 5.378, 22.402], [8.053, 9.257, 23.855], [7.894, 0.042, 20.259], [6.307, 3.969, 21.918], [7.518, 7.71, 20.01], [2.806, 6.493, 22.111], [6.698, 0.116, 15.045], [4.556, 5.379, 22.402], [1.055, 0.13, 22.387], [8.06, 6.818, 23.922], [9.753, 2.386, 19.313], [9.806, 1.25, 22.102], [9.882, 9.675, 18.674], [1.079, 7.864, 20.22], [10.285, 3.128, 15.453], [6.975, 6.513, 17.703], [4.554, 9.258, 23.859], [4.557, 6.817, 23.925], [1.105, 4.962, 20.21], [6.304, 9.221, 21.906], [4.555, 4.004, 23.871], [9.807, 6.496, 22.1], [4.554, 1.562, 23.916], [9.807, 9.224, 21.904], [6.307, 7.968, 23.492], [5.091, 6.834, 17.106], [4.795, 0.12, 20.236], [2.806, 9.219, 21.905], [8.876, 6.388, 16.826], [9.79, 4.342, 19.511], [3.667, 2.682, 19.238], [6.181, 3.593, 15.75], [1.055, 5.378, 22.4], [9.807, 7.966, 23.487], [1.057, 4.004, 23.872], [1.056, 1.562, 23.918], [7.243, 2.277, 17.786], [2.806, 7.967, 23.492], [2.806, 1.245, 22.1], [4.873, 8.045, 18.811], [2.933, 4.571, 19.477], [9.806, 2.712, 23.5], [6.306, 2.711, 23.498], [4.597, 0.924, 17.603], [0.329, 9.77, 16.7], [8.055, 4.004, 23.874], [1.808, 4.202, 17.644], [2.805, 3.969, 21.916], [8.747, 8.411, 16.212], [8.028, 5.02, 20.255], [4.555, 0.129, 22.386], [1.052, 6.817, 23.922], [6.306, 1.245, 22.104], [1.735, 2.531, 15.863], [8.642, 0.945, 18.63], [8.056, 1.562, 23.92], [2.556, 8.31, 19.103], [2.364, 10.321, 19.223], [4.542, 5.52, 20.362], [3.025, 6.376, 18.328], [1.055, 9.257, 23.858], [1.952, 5.884, 16.579], [8.056, 0.132, 22.386], [5.87, 8.048, 15.635], [9.754, 6.626, 18.656], [6.308, 9.325, 19.709], [2.806, 2.711, 23.496], [3.69, 0.905, 19.074], [4.059, 4.51, 12.638], [8.217, 3.212, 16.096], [3.15, 1.923, 12.135], [6.991, 9.883, 17.897], [0.527, 9.506, 14.771], [3.832, 5.973, 15.783], [6.818, 7.995, 12.642], [0.175, 6.353, 15.771], [8.974, 0.512, 16.595], [1.671, 8.284, 17.308], [8.527, 5.095, 15.228], [5.753, 7.444, 13.942], [3.744, 3.03, 15.956], [4.583, 4.383, 14.532], [1.916, 1.345, 14.312], [10.37, 4.773, 14.318], [1.187, 10.482, 13.496], [8.058, 2.32, 14.325], [1.213, 0.972, 16.974], [5.236, 2.855, 17.386], [5.979, 5.756, 14.223], [7.632, 9.771, 16.258], [5.218, 4.835, 18.123]]}, "structure_after_r2SCAN": {"cell_angstrom": [10.5, 10.5, 29.0], "elements": "O O Si O Si O O O O O Si Si O O O O O O O Si O O Si O O O O O Si O O O O Si O Si O Si O O Si O O O Si O O O Si O Si Si Si Si Si O O O O O O O O O Si Si Si Si O Si O Si Hf O O O Hf Hf O O O O O O Hf Hf O O O O O O O O O O O O O O O Hf Hf O O Hf Hf O O Hf Hf O O O Hf O O Hf Hf Hf O Hf O O O O O Hf O O Hf Hf O Hf O O O O Hf Hf O O Hf Hf Ge O Zr O O O O O O O O O Ge O Zr O Zr Ge O O Zr O Ge O", "tags": "000100110111100000111011001101010000010101100100101111111100111110000000112212212121222121111221222222112111122221221122112121122211211112121112111111111111111111111111", "positions_angstrom": [[3.497, 2.172, 6.173], [4.709, 10.22, 8.5], [0.591, 2.062, 8.535], [7.385, 2.513, 9.241], [2.102, 1.363, 6.183], [1.678, 7.81, 5.075], [0.874, 2.217, 10.148], [1.819, 4.546, 14.788], [9.574, 1.588, 8.191], [8.784, 0.466, 10.331], [6.946, 4.004, 9.64], [9.45, 5.207, 11.27], [5.682, 3.969, 10.634], [1.025, 2.388, 5.518], [9.637, 4.157, 6.266], [4.038, 8.484, 5.727], [7.383, 0.137, 8.142], [5.687, 0.768, 6.333], [4.269, 8.626, 10.755], [4.23, 4.58, 10.991], [10.268, 6.028, 10.135], [10.448, 8.305, 8.808], [4.524, 1.018, 9.413], [8.193, 4.554, 10.504], [1.365, 6.654, 7.456], [8.922, 6.267, 7.887], [8.153, 7.551, 10.132], [2.246, 7.662, 9.722], [2.509, 8.99, 5.833], [9.19, 8.932, 12.044], [2.26, 10.498, 5.308], [2.992, 1.028, 9.821], [4.19, 7.248, 8.104], [8.236, 1.189, 9.01], [9.948, 6.637, 5.54], [6.011, 10.142, 7.474], [7.526, 5.428, 5.846], [3.839, 7.434, 9.712], [5.747, 3.474, 6.248], [2.142, 9.415, 12.37], [4.978, 2.168, 6.788], [8.877, 6.332, 12.35], [10.336, 4.299, 12.248], [4.911, 2.234, 8.431], [9.001, 5.64, 6.395], [4.087, 7.743, 13.256], [5.216, 6.1, 6.208], [1.629, 1.094, 7.732], [2.42, 2.291, 10.655], [0.963, 3.523, 7.895], [3.704, 8.968, 12.261], [9.431, 7.076, 9.192], [7.004, 1.212, 13.79], [4.602, 1.235, 12.254], [8.191, 7.701, 11.78], [4.248, 6.078, 10.436], [4.527, 10.241, 12.826], [3.039, 3.734, 10.265], [6.573, 4.87, 8.301], [2.074, 9.091, 7.386], [7.611, 0.407, 12.552], [5.341, 1.15, 10.801], [10.372, 0.66, 12.468], [5.579, 1.98, 13.339], [9.019, 0.03, 11.852], [6.244, 4.941, 6.694], [4.938, 7.596, 6.736], [1.471, 7.997, 8.381], [6.199, 8.6, 7.008], [1.042, 6.544, 5.857], [1.518, 5.007, 5.573], [0.704, 3.779, 6.293], [9.63, 8.116, 19.792], [9.011, 4.413, 17.508], [6.268, 6.431, 21.957], [9.768, 3.908, 21.767], [6.37, 5.89, 19.514], [8.018, 5.316, 22.249], [8.013, 9.195, 23.703], [7.86, 0.014, 20.124], [6.268, 3.907, 21.765], [7.505, 7.67, 19.871], [2.767, 6.431, 21.958], [6.679, 0.122, 14.983], [4.517, 5.317, 22.249], [1.016, 0.068, 22.235], [8.021, 6.756, 23.769], [9.746, 2.358, 19.158], [9.767, 1.188, 21.949], [9.866, 9.633, 18.558], [1.046, 7.803, 20.095], [10.273, 3.107, 15.361], [6.959, 6.466, 17.574], [4.515, 9.196, 23.706], [4.517, 6.756, 23.772], [1.079, 4.918, 20.07], [6.264, 9.159, 21.753], [4.516, 3.942, 23.718], [9.768, 6.434, 21.947], [4.515, 1.5, 23.763], [9.768, 9.162, 21.751], [6.268, 7.906, 23.339], [5.075, 6.785, 16.985], [4.759, 0.065, 20.082], [2.767, 9.157, 21.752], [8.849, 6.354, 16.691], [9.766, 4.311, 19.369], [3.631, 2.615, 19.081], [6.178, 3.547, 15.648], [1.016, 5.316, 22.248], [9.768, 7.904, 23.334], [1.018, 3.942, 23.72], [1.017, 1.5, 23.766], [7.234, 2.227, 17.675], [2.767, 7.905, 23.34], [2.766, 1.183, 21.947], [4.877, 7.953, 18.719], [2.902, 4.506, 19.335], [9.767, 2.65, 23.347], [6.267, 2.649, 23.345], [4.575, 0.861, 17.452], [0.356, 9.734, 16.621], [8.016, 3.942, 23.721], [1.757, 4.159, 17.514], [2.765, 3.907, 21.764], [8.741, 8.384, 16.091], [7.993, 4.977, 20.104], [4.515, 0.067, 22.233], [1.012, 6.755, 23.769], [6.267, 1.184, 21.951], [1.706, 2.514, 15.783], [8.632, 0.911, 18.512], [8.017, 1.5, 23.767], [2.546, 8.227, 19.008], [2.335, 10.24, 19.079], [4.502, 5.451, 20.22], [3.005, 6.31, 18.204], [1.016, 9.195, 23.705], [1.936, 5.856, 16.453], [8.017, 0.07, 22.234], [5.835, 7.99, 15.515], [9.739, 6.579, 18.519], [6.292, 9.28, 19.57], [2.767, 2.649, 23.343], [3.65, 0.837, 18.912], [3.99, 4.496, 12.574], [8.211, 3.173, 15.994], [3.13, 1.938, 12.102], [6.988, 9.838, 17.77], [0.548, 9.458, 14.697], [3.825, 5.922, 15.665], [6.795, 7.959, 12.561], [0.153, 6.329, 15.662], [8.993, 0.493, 16.477], [1.675, 8.224, 17.203], [8.506, 5.057, 15.115], [5.714, 7.396, 13.833], [3.722, 3.01, 15.863], [4.587, 4.32, 14.434], [1.898, 1.321, 14.239], [10.357, 4.756, 14.218], [1.168, 10.462, 13.43], [8.066, 2.3, 14.211], [1.218, 0.943, 16.888], [5.228, 2.788, 17.272], [5.962, 5.711, 14.086], [7.656, 9.762, 16.146], [5.202, 4.785, 17.99]]}, "run_times": ["melt and quench of 2 cells with the learned potential PET-MAD, 64 runs (168 atoms): 2,109 to 6,136 s each on 4 vCPUs (AMD EPYC, Intel Xeon).", "r²SCAN relaxation, 128 runs (168 atoms): 109 to 1,569 s each on 16 vCPUs (AMD EPYC, Intel Xeon).", "HSE06 single point, 4 runs (168 atoms): 424 to 1,477 s each on 16 vCPUs (AMD EPYC, Intel Xeon)."]}